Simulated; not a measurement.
{"formula": "PuTeCl", "space_group": "P2_1/m", "property": "effective masses", "method": {"name": "r²SCAN+rVV10 without spin–orbit coupling or phonons, as the bare bands' conductivity masses, averaged over each edge's carriers at 300 K", "program": "The DFT code and BoltzTraP2 26.3.1", "known_error": "We have no test on magnets or on bands as narrow as its electrons', whose masses depend strongly on the functional, and whose real carriers often hop as small polarons."}, "notes": ["A carrier's mass is the harmonic mean over directions.", "The distance to the next band is the least at one k-point, among the states within 0.1 eV of the edge.", "The masses are averaged over magnetic domains.", "The moments are held in their order, which a real crystal may have lost at 300 K. Another order, even of nearly the same energy, can halve or double a heavy mass.", "Values are capped at 50 mₑ. A heavier mass is only rough, and the interpolation's noise can make it far too light.", "In reality an actinide's 5f bands are much changed by spin–orbit coupling and by correlation, which are left out, so the figures for any edge that is made of them are only a rough guide.", "The remaining notes are on the crystal's structure and ground state.", "A partly filled 5f shell has several states in r²SCAN, and a calculation can end in one that is up to 0.1 eV per atom above the lowest, with another gap and another ranking of the magnetic orders.", "r²SCAN puts the filled 5f levels of plutonium too high and the empty ones too low, so the real gap may be much wider than r²SCAN's.", "r²SCAN+rVV10 can choose the wrong magnetic order, or give one to a crystal that really has none."], "caution": "Some of these results are doubtful; see the notes after them.", "values": {"electron_mass_mₑ": 26, "electron_masses_by_direction_mₑ": {"at 8° from a": 17, "along b": 26, "at 8° from the normal to the ab plane": 48}, "electron_density_of_states_mass_mₑ": 19, "effective_density_of_conduction_states_at_300_K_per_cm3": 2.1e+21, "distance_to_the_next_conduction_band_of_its_spin_eV": 0.01, "hole_mass_mₑ": 1.7, "hole_masses_by_direction_mₑ": {"along a": 0.98, "along b": 1.4, "normal to the ab plane": "over 50"}, "hole_density_of_states_mass_mₑ": 2.7, "effective_density_of_valence_states_at_300_K_per_cm3": 1.1e+20, "distance_to_the_next_valence_band_of_its_spin_eV": 0.08}, "structure": {"cell": {"a": 6.126, "b": 4.535, "c": 7.426, "beta": 109.89}, "sites": [["Pu", "2e", 0.1692, 0.25, 0.294], ["Te", "2e", 0.7108, 0.25, 0.392], ["Cl", "2e", 0.792, 0.25, 0.9243]], "relaxed_in": "r²SCAN+rVV10", "starting_structure": "a calculated one from the Alexandria database"}, "ground_state": {"method": "r²SCAN+rVV10", "program": "dft", "energy_above_hull_meV_per_atom": 49, "magnetic_order": "antiferromagnetic"}, "notes_on_the_results": {"notes": ["Holes: 0.98 mₑ along a, 1.35 along b and 53 normal to the ab plane, with a harmonic mean of 1.68. Their density-of-states mass, with all bands and valleys, is 2.66 mₑ. At the edge's own wavevector, the next band of its spin lies 0.20 eV lower. Among the states within 0.1 eV of the edge, that vertical distance falls to about 0.08 eV.", "The gap of these bands, 0.61 eV, is well under HSE06's, 1.87, so their edges may be other states than the real ones, or have other shapes.", "The magnetic cell is twice as large as the crystal's primitive cell. That folds the bands, so the next band can be the same one, brought from another wavevector.", "The remaining notes are on the crystal's structure and ground state.", "The crystal's relaxation moved far from the starting structure.", "The crystal's strongest bonds, judged by their lengths, formed layers before its relaxation, and now form a three-dimensional network.", "The crystal lies 49 meV per atom above another structure of this formula, one built by analogy in space group P4/nmm.", "The ground state's moments on plutonium are the spins alone, without the orbital moments that spin–orbit coupling brings. The real moments on plutonium, and their order, may be quite different, or they may vanish.", "In its magnetic order, a distortion strains the crystal by up to 2.5% and shifts atoms by up to 0.05 Å, which is averaged out in the structure that is given."]}, "run_times": {"this_property": ["r²SCAN+rVV10 single point with band energies, with its SCF unconverged, 6 runs (12 atoms, 252 k-points, spin-polarised): from 11 min (bands at 292 k-points) to 15 min (bands at 267 k-points) on 16 vCPUs (Intel Xeon), summing to 77 min.", "r²SCAN+rVV10 single point with band energies, 6 runs (12 atoms, 252 k-points, spin-polarised): from 13 min (bands at 1 k-point) to 22 min (bands at 267 k-points) on 32 vCPUs (Intel Xeon), summing to 94 min.", "BoltzTraP2, band interpolation and Boltzmann transport (12 atoms, 18 bands, 609 irreducible k-points): 12 s on 4 vCPUs (AMD EPYC).", "Together these used 71 vCPU-hours."]}}